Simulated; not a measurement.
{"property": "hyperfine couplings of a paramagnetic defect, as ESR and ENDOR would see them", "host": "silicon", "formula": "Si", "defect": "Au on a site of Si next to Ge on a site of Si", "symbol": "Au_Si–Ge_Si", "charge": 0, "spin_S": "3/2", "method": "Every coupling is calculated by DFT, and not measured, in the plane-wave PAW program VASP 6.6.1 (a patched build), with the tensors as in Szász, Hornos, Marsman and Gali (Phys. Rev. B 88, 075202). Each is under its method's name: the screened hybrid HSE06; DD-PBE0, an unscreened hybrid with a share of 1/ε∞ = 0.089 of exact exchange (with ε∞ from HSE06 in our DFT code); the meta-GGA r²SCAN; or the GGA PBEsol. With less exact exchange a trapped carrier tends to spread further. The cell has 216 sites, on r²SCAN's lattice from our DFT code, with the Γ point alone, a cutoff of 400 eV and the PAW files Au, Ge_GW and Si_GW. The starting structure and the spin came from an earlier search over sites, shapes and spins, in r²SCAN and HSE06 in our DFT code. HSE06 relaxed it at that spin, aiming at forces under 0.05 eV/Å. Each method was then made self-consistent at that one structure and spin, from HSE06's orbitals. To show the one k-point's error, which is probably smaller in the hybrids, PBEsol was also run on a 2×2×2 Monkhorst–Pack mesh. The contact term includes VASP's perturbative term for the core's polarisation at Au, which VASP finds with a GGA's potential in every method. It leaves out the frozen core's polarisation at Ge and Si. No quadrupole coupling is given for Au and Ge, as the field gradient there depends too much on the PAW file or on spin–orbit coupling. No zero-field splitting is given, since this method can't give one for spins on heavier atoms or on separate anions. The calculation is scalar-relativistic, with no spin–orbit coupling, and so has no g shift and no orbital term. It has no vibrations either. Nuclear spins, moments and abundances are from EasySpin's table, after Stone (IAEA INDC(NDS)-0658 and 0650).", "lab_check": "For transition-metal guests' own nuclei, the method missed its check against 28 measured couplings: HSE06's median error in a coupling's size was 39%, with 8 within 30%. DD-PBE0's was 39%, r²SCAN's 51% and PBEsol's 48%. Even the 16 d³ and d⁵ ions of V to Fe, which have little orbital moment, were all too small in size in HSE06, by 30 to 57%. The 5 d⁷ and d⁸ ions of Co, Ni and Cu, whose orbital term is left out, were all too large, by 15 to 216%. For nuclei other than transition-metal guests' own, the method passed its check against 73 measured couplings of 45 centres: HSE06's median error in a coupling's size was 7%, with 65 within 30%. DD-PBE0's was 7%, r²SCAN's 10% and PBEsol's 19%. HSE06's median error in 16 measured quadrupole couplings' sizes was 8%, and 58 of 71 centres had the point group of their source's model. Signs weren't checked, and many of the measured values were read from abstracts or from others' tables. Another 8 measured centres have no finished calculation.", "known_error": "In tests in HSE06 on a few centres, the largest coupling of the atom with the most spin changed by up to 7% in a cell twice as large (5 centres, in SiC, AlN, Si₃N₄ and HfO₂), by up to 3% with a higher cutoff and finer grids (9 centres), and by under 1% when relaxed further (10). In the first two of those tests, weaker couplings changed by up to 11% and 6%. All of those were at the Γ point. For five more centres in smaller cells of InGaZnO₄, In₂O₃ and ZnO, three of them at a mean-value point, the higher cutoff and finer grids changed none by over 4%. In narrower gaps the spin reaches further, and the errors are larger: for Se⁺ in Si, in PBEsol, 512 sites on a mesh changed the nearest Si's coupling by about 20%, and a weaker one by over a factor of two. Each PAW file was tested on a few small radicals or free ions, against all-electron X2C in PySCF in the same functional, with the coupling's operator by our own code. Each isotope below has VASP's error in a for the worst test with s-like spin, and for the worst with pure p or d spin, whose a comes from polarisation alone, where there was such a test. Those errors are percentages of the all-electron HSE06 value, and a positive one lies on the side away from zero. With p or d spin, much of r²SCAN's and PBEsol's difference from HSE06 in a is this error in the core's treatment, so b and the atoms' spins compare the functionals more fairly. The field gradients weren't tested in that way. Quadrupole couplings of B, Zn, Ga, Ge and In may be somewhat off. Searching 61 defects again, with three times the random moves, found a lower state at 7 of their 183 stable charges (4%).", "definitions": "Couplings are for H = S·A·I, with the state's whole spin S, and include the sign of the isotope's magnetic moment. The isotropic part a is the contact term. The axial part b is half of the dipolar principal value of largest size, so an axial tensor has a + 2b along its axis and a − b across it. At g = 2, 28.0 MHz splits a line by 1 mT. Vzz is the electric field gradient's principal value of largest size, and η is |Vxx − Vyy|/|Vzz|. In the methods other than HSE06, b and Vzz are from the principal values whose axes lie nearest to HSE06's. An atom's spin is the net spin, in electrons, of all the space that is nearer to it than to any other atom, so a vacancy's is shared among its neighbours. The parts by angular momentum are those within its PAW sphere, which misses much of a diffuse orbital and can take in some of a neighbour's. Places are in Å from the defect's middle. They and the axes are in the Cartesian frame of the primitive cell below. A small v is a vacancy.", "notes": ["Another state, with S = 1/2, was relaxed too, and in HSE06 lies 0.09 eV above this one, which is too close to tell which is the ground state.", "Spin lies in the d shell of Au. Except in high-spin d⁵ and octahedral d³, the missing orbital term can change its couplings by up to a factor of three, or even their sign."], "structure_in_HSE06": {"in_words": "One Ge lies on a 4-fold site of Si, with 3 Si at 2.38 Å and 1 Au at 2.52 Å. One Au lies on a 4-fold site of Si, with 3 Si at 2.42 Å and 1 Ge at 2.52 Å. Those two atoms are 2.52 Å apart.", "atoms_as_element_x_y_z_spin": ["Ge 0.72 0.73 0.73 0.30", "Au -0.72 -0.73 -0.73 0.53", "Si 2.07 2.07 -0.71 0.04", "Si 2.07 -0.72 2.07 0.04", "Si -0.72 2.07 2.07 0.04", "Si 0.72 -2.10 -2.10 0.30", "Si -2.10 0.72 -2.10 0.30", "Si -2.10 -2.10 0.72 0.30"]}, "spin_on_all_atoms_by_element": {"HSE06": {"Au": 0.53, "Ge": 0.3, "Si": 2.17}, "DD-PBE0": {"Au": 0.5, "Ge": 0.28, "Si": 2.23}, "r²SCAN": {"Au": 0.5, "Ge": 0.28, "Si": 2.22}, "PBEsol": {"Au": 0.45, "Ge": 0.24, "Si": 2.3}, "PBEsol on the mesh": {"Au": 0.47, "Ge": 0.25, "Si": 2.29}}, "isotopes": {"¹⁹⁷Au": {"I": "3/2", "γ/2π_MHz/T": 0.741, "Q_barn": 0.547, "natural_abundance_percent": 100.0, "tests_on_radicals": {"with pure d spin": {"all_electron_a_in_HSE06_MHz": -179, "VASP's_error_percent": {"HSE06": -9, "PBEsol": 14}}, "with s-like spin": {"all_electron_a_in_HSE06_MHz": 2786, "VASP's_error_percent": {"HSE06": 5, "r²SCAN": 8, "PBEsol": 12}}, "VASP's_error_in_b_in_HSE06_percent": 25}}, "⁷³Ge": {"I": "9/2", "γ/2π_MHz/T": -1.49, "Q_barn": -0.19, "natural_abundance_percent": 7.73, "tests_on_radicals": {"with s-like spin": {"all_electron_a_in_HSE06_MHz": -209, "VASP's_error_percent": {"HSE06": 1, "r²SCAN": -2, "PBEsol": 1}}, "with pure p spin": {"all_electron_a_in_HSE06_MHz": -60.2, "VASP's_error_percent": {"HSE06": -3, "r²SCAN": -14, "PBEsol": 0}}, "VASP's_error_in_b_in_HSE06_percent": 1}}, "²⁹Si": {"I": "1/2", "γ/2π_MHz/T": -8.465, "natural_abundance_percent": 4.6832, "tests_on_radicals": {"with s-like spin": {"all_electron_a_in_HSE06_MHz": -416, "VASP's_error_percent": {"HSE06": 1, "r²SCAN": -5, "PBEsol": 2}}, "with pure p spin": {"all_electron_a_in_HSE06_MHz": -145, "VASP's_error_percent": {"HSE06": 3, "r²SCAN": -15, "PBEsol": 8}}, "VASP's_error_in_b_in_HSE06_percent": -1}}}, "about_the_shells": "No symmetry was imposed on the runs. The approximate point group has those of the crystal's operations that keep the nearby atoms within 0.07 Å (0.2 Å in a flexible network, if its bonds match), and the main spins and their couplings within 15%, in HSE06 or on a mesh if one was run. Spins and tensors are averaged over it, since the supercell and its k-point often have less symmetry than the defect. Where they split like nuclei by more than that, the group found is too low. A shell is the nuclei of one element that lie about as far from the defect's middle and whose principal values match within about 5% of the largest, by symmetry or by chance. Its values are their mean, and its place, neighbours and axis are those of one of them. Only the defect's own atoms, those with the most spin and the most strongly coupled are given, and none that lies nearly as close to the defect's image in the next cell. The values are for one frozen structure, whose spin can be gathered on fewer atoms than ESR finds. A real centre that hops or tunnels between like distortions shows their average, and one on another of the host's sites may differ.", "approximate_point_group": "C3v", "shells": [{"nucleus": "¹⁹⁷Au", "count": 1, "role": "the defect's own and the one with the most spin in HSE06", "place_Å": "-0.72 -0.73 -0.73", "neighbours": "3 Si at 2.42 Å and 1 Ge at 2.52 Å", "spin_on_each_atom": {"HSE06": 0.53, "DD-PBE0": 0.5, "r²SCAN": 0.501, "PBEsol": 0.454, "PBEsol on the mesh": 0.467}, "spin_in_its_sphere_in_HSE06": {"s": -0.011, "p": 0.246, "d": 0.111}, "isotropic_a_MHz": {"HSE06": -42.5, "DD-PBE0": -30.4, "r²SCAN": -44.5, "PBEsol": -15.1, "PBEsol on the mesh": -16.3}, "core's_part_of_a_in_HSE06_MHz": -4.28, "axial_b_MHz": {"HSE06": -0.84, "DD-PBE0": -0.7, "r²SCAN": -0.71, "PBEsol": -0.56, "PBEsol on the mesh": -0.65}, "principal_values_in_HSE06_MHz": [-44.2, -41.7, -41.7], "axis_of_b_in_HSE06": "0.58 0.58 0.58"}, {"nucleus": "⁷³Ge", "count": 1, "role": "the defect's own", "place_Å": "0.72 0.73 0.73", "from_the_nearest_atom_with_the_most_spin_Å": 2.52, "neighbours": "3 Si at 2.38 Å and 1 Au at 2.52 Å", "spin_on_each_atom": {"HSE06": 0.303, "DD-PBE0": 0.276, "r²SCAN": 0.282, "PBEsol": 0.245, "PBEsol on the mesh": 0.247}, "spin_in_its_sphere_in_HSE06": {"s": 0.016, "p": 0.153, "d": 0.006}, "isotropic_a_MHz": {"HSE06": -15.5, "DD-PBE0": -13.5, "r²SCAN": -14.6, "PBEsol": -12.4, "PBEsol on the mesh": -13.2}, "axial_b_MHz": {"HSE06": -5.18, "DD-PBE0": -4.62, "r²SCAN": -4.87, "PBEsol": -3.94, "PBEsol on the mesh": -3.98}, "principal_values_in_HSE06_MHz": [-25.9, -10.3, -10.3], "axis_of_b_in_HSE06": "0.58 0.58 0.58"}, {"nucleus": "²⁹Si", "count": 3, "place_Å": "0.72 -2.10 -2.10", "from_the_nearest_atom_with_the_most_spin_Å": 2.42, "neighbours": "3 Si at 2.34 Å and 1 Au at 2.42 Å", "spin_on_each_atom": {"HSE06": 0.301, "DD-PBE0": 0.278, "r²SCAN": 0.286, "PBEsol": 0.248, "PBEsol on the mesh": 0.251}, "spin_in_its_sphere_in_HSE06": {"s": 0.013, "p": 0.107, "d": 0.007}, "isotropic_a_MHz": {"HSE06": -34.2, "DD-PBE0": -29.3, "r²SCAN": -35.4, "PBEsol": -26.2, "PBEsol on the mesh": -29.9}, "axial_b_MHz": {"HSE06": -11.5, "DD-PBE0": -10.3, "r²SCAN": -10.7, "PBEsol": -8.84, "PBEsol on the mesh": -8.93}, "principal_values_in_HSE06_MHz": [-57.2, -22.8, -22.7], "axis_of_b_in_HSE06": "0.58 -0.58 -0.58"}, {"nucleus": "²⁹Si", "count": 3, "place_Å": "-4.78 -4.78 0.68", "from_the_nearest_atom_with_the_most_spin_Å": 5.91, "neighbours": "4 Si at 2.35 to 2.36 Å", "spin_on_each_atom": {"HSE06": 0.034, "DD-PBE0": 0.034, "r²SCAN": 0.035, "PBEsol": 0.035, "PBEsol on the mesh": 0.035}, "spin_in_its_sphere_in_HSE06": {"s": 0.003, "p": 0.013, "d": 0.001}, "isotropic_a_MHz": {"HSE06": -7.4, "DD-PBE0": -7.19, "r²SCAN": -8.72, "PBEsol": -7.7, "PBEsol on the mesh": -8.96}, "axial_b_MHz": {"HSE06": -1.54, "DD-PBE0": -1.54, "r²SCAN": -1.57, "PBEsol": -1.49, "PBEsol on the mesh": -1.41}, "principal_values_in_HSE06_MHz": [-10.5, -5.94, -5.77], "axis_of_b_in_HSE06": "0.61 0.61 -0.51"}, {"nucleus": "²⁹Si", "count": 6, "place_Å": "3.41 -4.78 -2.05", "from_the_nearest_atom_with_the_most_spin_Å": 5.94, "neighbours": "4 Si at 2.36 Å", "spin_on_each_atom": {"HSE06": 0.033, "DD-PBE0": 0.034, "r²SCAN": 0.035, "PBEsol": 0.034, "PBEsol on the mesh": 0.035}, "spin_in_its_sphere_in_HSE06": {"s": 0.003, "p": 0.013, "d": 0.001}, "isotropic_a_MHz": {"HSE06": -7.32, "DD-PBE0": -7.08, "r²SCAN": -8.65, "PBEsol": -7.56, "PBEsol on the mesh": -8.83}, "axial_b_MHz": {"HSE06": -1.53, "DD-PBE0": -1.52, "r²SCAN": -1.56, "PBEsol": -1.47, "PBEsol on the mesh": -1.4}, "principal_values_in_HSE06_MHz": [-10.4, -5.87, -5.7], "axis_of_b_in_HSE06": "-0.61 0.61 0.51"}, {"nucleus": "²⁹Si", "count": 3, "place_Å": "3.41 0.67 3.42", "from_the_nearest_atom_with_the_most_spin_Å": 6.02, "neighbours": "4 Si at 2.35 to 2.36 Å", "spin_on_each_atom": {"HSE06": 0.033, "DD-PBE0": 0.034, "r²SCAN": 0.034, "PBEsol": 0.034, "PBEsol on the mesh": 0.035}, "spin_in_its_sphere_in_HSE06": {"s": 0.002, "p": 0.013, "d": 0.001}, "isotropic_a_MHz": {"HSE06": -6.98, "DD-PBE0": -6.68, "r²SCAN": -8.09, "PBEsol": -6.93, "PBEsol on the mesh": -8.2}, "axial_b_MHz": {"HSE06": -1.47, "DD-PBE0": -1.46, "r²SCAN": -1.49, "PBEsol": -1.4, "PBEsol on the mesh": -1.35}, "principal_values_in_HSE06_MHz": [-9.92, -5.59, -5.42], "axis_of_b_in_HSE06": "0.61 0.52 0.61"}, {"nucleus": "²⁹Si", "count": 6, "place_Å": "2.05 -3.42 -0.68", "from_the_nearest_atom_with_the_most_spin_Å": 3.87, "neighbours": "4 Si at 2.34 to 2.36 Å", "spin_on_each_atom": {"HSE06": 0.039, "DD-PBE0": 0.04, "r²SCAN": 0.038, "PBEsol": 0.042, "PBEsol on the mesh": 0.043}, "spin_in_its_sphere_in_HSE06": {"s": 0.001, "p": 0.01, "d": 0.004}, "isotropic_a_MHz": {"HSE06": -3.73, "DD-PBE0": -3.61, "r²SCAN": -5.28, "PBEsol": -3.79, "PBEsol on the mesh": -5.51}, "axial_b_MHz": {"HSE06": -1.33, "DD-PBE0": -1.3, "r²SCAN": -1.28, "PBEsol": -1.22, "PBEsol on the mesh": -1.19}, "principal_values_in_HSE06_MHz": [-6.38, -2.45, -2.35], "axis_of_b_in_HSE06": "0.63 -0.62 0.46"}, {"nucleus": "²⁹Si", "count": 3, "place_Å": "2.07 -0.72 2.07", "from_the_nearest_atom_with_the_most_spin_Å": 3.96, "neighbours": "3 Si at 2.35 Å and 1 Ge at 2.38 Å", "spin_on_each_atom": {"HSE06": 0.044, "DD-PBE0": 0.045, "r²SCAN": 0.043, "PBEsol": 0.046, "PBEsol on the mesh": 0.047}, "spin_in_its_sphere_in_HSE06": {"s": 0.001, "p": 0.012, "d": 0.004}, "isotropic_a_MHz": {"HSE06": -3.12, "DD-PBE0": -3.13, "r²SCAN": -4.88, "PBEsol": -3.27, "PBEsol on the mesh": -4.95}, "axial_b_MHz": {"HSE06": -1.53, "DD-PBE0": -1.52, "r²SCAN": -1.49, "PBEsol": -1.43, "PBEsol on the mesh": -1.39}, "principal_values_in_HSE06_MHz": [-6.17, -1.65, -1.53], "axis_of_b_in_HSE06": "0.64 -0.42 0.64"}], "agreement_between_methods": {"about": "Each is against HSE06. The overlap is 1 − Σ|s − s′|/Σ(|s| + |s′|) over all atoms, and is 1 where their spins are the same. The counts and the mean are over the shells above that have a principal value of 5 MHz or more in HSE06, and the mean is of the changes' sizes, in the principal value whose axis lies nearest to that of HSE06's largest.", "DD-PBE0": {"overlap_of_the_atoms'_spins": 0.96, "shells_with_the_same_sign_of_a": "8 of 8", "same_strongest_shell": true, "mean_change_in_the_largest_principal_value_percent": 8}, "r²SCAN": {"overlap_of_the_atoms'_spins": 0.96, "shells_with_the_same_sign_of_a": "8 of 8", "same_strongest_shell": true, "mean_change_in_the_largest_principal_value_percent": 12}, "PBEsol": {"overlap_of_the_atoms'_spins": 0.9, "shells_with_the_same_sign_of_a": "8 of 8", "same_strongest_shell": true, "mean_change_in_the_largest_principal_value_percent": 15}}, "host_crystal": {"space_group": "Fd-3m", "primitive_cell_Å": ["0.0000 2.7221 -2.7221", "-2.7221 -2.7221 0.0000", "0.0000 2.7221 2.7221"], "supercell_matrix": [[-3, -6, -3], [-3, 0, 3], [-3, 0, -3]], "nearest_image_Å": 16.3}, "run_times": ["a rough start in PBEsol or PBEsol+U, an HSE06 relaxation, and the couplings in HSE06 and then in the three other methods, and in PBEsol on a mesh, in VASP (216 atoms): 4,595 s on 32 vCPUs (AMD EPYC).", "a rough start in PBEsol or PBEsol+U and an HSE06 relaxation of the other state, in VASP (216 atoms): 3,438 s on 32 vCPUs (AMD EPYC)."]}